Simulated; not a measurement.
{"formula": "HfNb2Sn", "space_group": "P4/mmm", "property": "electric field gradients and quadrupole couplings", "method": {"name": "r²SCAN", "program": "dft", "known_error": "In our tests on 74 crystals, 83 quadrupole couplings of various elements lay typically 10% from the measured ones, and within 25% four times in five, though small ones can be far off."}, "notes": ["The gradients are for atoms at rest. Vzz is the tensor's principal value of largest size. A coupling is the size of eQVzz/h, for the isotope's tabulated quadrupole moment Q (Stone, IAEA, INDC(NDS)-0833, 2021).", "Spin–orbit coupling is left out, which can move the gradients at and beside Hf and Sn. In our tests it moved some heavy elements' by next to nothing, and Bi's in Bi₂Se₃ by over half."], "caution": "Some of these results are doubtful; see the notes after them.", "values": {"sites": {"Hf": {"Vzz_1e21_V_per_m2": -27.5, "asymmetry": 0.0, "isotope": "177Hf", "quadrupole_coupling_size_MHz": 2241, "highest_NQR_line_MHz": 480}, "Nb": {"Vzz_1e21_V_per_m2": -6.31, "asymmetry": 0.74, "Vzz_axis": "at right angles to c", "isotope": "93Nb", "quadrupole_coupling_size_MHz": 48.8, "highest_NQR_line_MHz": 7.76}, "Sn": {"Vzz_1e21_V_per_m2": 3.1, "asymmetry": 0.0}}}, "structure": {"cell": {"a": 4.107, "c": 4.637}, "sites": [["Hf", "1a", 0, 0, 0], ["Nb", "2e", 0, 0.5, 0.5], ["Sn", "1c", 0.5, 0.5, 0]], "relaxed_in": "r²SCAN", "starting_structure": "a calculated one from the Alexandria database"}, "ground_state": {"method": "r²SCAN", "program": "dft", "energy_above_hull_meV_per_atom": 59, "magnetic_order": "none"}, "notes_on_the_results": {"notes": ["By Löwdin's projections, Nb's d orbitals hold 4.39 electrons, and dxy + dx²−y² − (dxz + dyz)/2 − dz² is −0.12, with z along the axis of Vzz. These counts move charge from anions to cations, so they compare only between sites with like neighbours, and to about 0.03 electron. A positive imbalance makes Vzz more positive, but uneven p orbitals, which aren't counted, often outweigh it.", "At Hf and Sn, a coarser mesh of k-points may change the gradient by up to a quarter, or by 0.04 × 10²¹ V/m² where it is small."]}, "run_times": {"this_property": ["r²SCAN single point with electric field gradients (4 atoms, 12,274 k-points): 9 s on 16 vCPUs (AMD EPYC).", "r²SCAN single point with electric field gradients (4 atoms, 4,704 k-points): 31 s on 4 vCPUs (Intel Xeon).", "r²SCAN single point (4 atoms, 2,560 k-points): 30 s on 4 vCPUs (Intel Xeon).", "Together these used 6.5 vCPU-minutes."]}}